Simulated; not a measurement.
{"formula": "CaYAgTe3", "space_group": "P2_1/m", "property": "band gap under pressure", "method": {"name": "r²SCAN+rVV10, from cells of slightly less and more volume with the shape and atoms relaxed, at 0 K", "program": "dft", "known_error": "In our tests of r²SCAN on nine mostly stiff crystals without moments, the gap's dE/d ln V was on average 1.0 eV from the measured one and its dE/dP 7 meV per GPa, though a soft crystal's error per GPa can be many times that."}, "notes": ["The slopes leave out spin–orbit coupling, which can change them.", "The remaining notes are on the crystal's structure and ground state.", "r²SCAN+rVV10 puts Cu's and Ag's filled d levels too high, so such a compound's gap is typically 0.6 to 1.1 eV too narrow, and can close.", "With spin–orbit coupling a gap in r²SCAN+rVV10 is usually too narrow, so it needn't be nearer the real one than the gap without."], "values": {"gap_slope_with_pressure_meV_per_GPa": -53.3, "gap_slope_with_log_volume_eV": 2.17, "least_direct_gap_slope_with_log_volume_eV": 1.73, "hydrostatic_bulk_modulus_GPa": 40.7}, "structure": {"cell": {"a": 8.441, "b": 4.288, "c": 10.131, "beta": 103.37}, "sites": [["Ag", "2e", 0.0823, 0.25, 0.0829], ["Ca", "2e", 0.2095, 0.25, 0.7746], ["Y", "2e", 0.6811, 0.25, 0.6708], ["Te", "2e", 0.0704, 0.25, 0.356], ["Te", "2e", 0.5839, 0.25, 0.3526], ["Te", "2e", 0.7216, 0.25, 0.9793]], "relaxed_in": "r²SCAN+rVV10", "starting_structure": "a calculated one from the Alexandria database"}, "ground_state": {"method": "r²SCAN+rVV10", "program": "dft", "energy_above_hull_meV_per_atom": 6, "band_gap_eV": 0.8, "band_gap_with_spin_orbit_eV": 0.66, "magnetic_order": "none"}, "notes_on_the_results": {"notes": ["With 2% less and more volume (steps of 0.02 in ln V), and the shape and atoms relaxed, the pressure changes by +0.85 and −0.78 GPa, which is a bulk modulus of 40.7 GPa. Each 1% of volume changes a by 0.47%, b by 0.24% and c by 0.27%, and the angles too.", "The r²SCAN+rVV10 gap changes by −45 meV when squeezed and by +42 meV when stretched, so dE/d ln V is 2.17 eV and dE/dP is −53.3 meV per GPa.", "The least direct gap changes by −35 meV when squeezed and by +34 meV when stretched, so its dE/d ln V is 1.73 eV and its dE/dP is −42.5 meV per GPa."]}, "run_times": {"this_property": ["r²SCAN+rVV10 relaxation in a fixed cell, 9 runs (12 atoms, 120 k-points): from 17 s (3 steps) to 62 s (5 steps) on 16 vCPUs, summing to 4.3 min.", "r²SCAN+rVV10 single point with band energies, 3 runs (12 atoms, 60 k-points, bands at 47 k-points): 12 to 15 s each on 16 vCPUs (AMD EPYC), summing to 40 s.", "Together these used 79 vCPU-minutes."]}}